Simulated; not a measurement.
{"formula": "Sc6IrIn5", "space_group": "Immm", "property": "electric field gradients and quadrupole couplings", "method": {"name": "r²SCAN", "program": "dft", "known_error": "These runs use's own PAW data, which differ from the ground state's."}, "notes": ["The gradients are for atoms at rest. Vzz is the tensor's principal value of largest size. A coupling is the size of eQVzz/h, for the isotope's tabulated quadrupole moment Q (Stone, IAEA, INDC(NDS)-0833, 2021). A site's number counts its element's sites in the structure's order.", "Spin–orbit coupling is left out, which can move the gradients at and beside Ir and In. In our tests it moved some heavy elements' by next to nothing, and Bi's in Bi₂Se₃ by over half."], "caution": "Some of these results are doubtful; see the notes after them.", "structure": {"cell": {"a": 4.523, "b": 8.271, "c": 13.646}, "sites": [["Sc", "4g", 0, 0.2057, 0], ["Sc", "8l", 0, 0.2679, 0.3404], ["Ir", "2b", 0, 0.5, 0.5], ["In", "2c", 0.5, 0.5, 0], ["In", "4i", 0, 0, 0.1837], ["In", "4j", 0.5, 0, 0.346]], "relaxed_in": "r²SCAN", "starting_structure": "a calculated one from the Alexandria database"}, "values": {"sites": {"Sc1": {"Vzz_1e21_V_per_m2": 1.85, "asymmetry": 0.94, "isotope": "45Sc", "quadrupole_coupling_size_MHz": 9.86, "highest_NQR_line_MHz": 1.91}, "Sc2": {"Vzz_1e21_V_per_m2": -1.33, "asymmetry": 0.2, "isotope": "45Sc", "quadrupole_coupling_size_MHz": 7.05, "highest_NQR_line_MHz": 1.5}, "Ir": {"Vzz_1e21_V_per_m2": -11.8, "asymmetry": 0.42, "Vzz_axis": "along b", "isotope": "191Ir", "quadrupole_coupling_size_MHz": 234, "highest_NQR_line_MHz": 120}, "In1": {"Vzz_1e21_V_per_m2": -9.83, "asymmetry": 0.83, "isotope": "115In", "quadrupole_coupling_size_MHz": 184, "highest_NQR_line_MHz": 28.8}, "In2": {"Vzz_1e21_V_per_m2": -14.2, "asymmetry": 0.44, "isotope": "115In", "quadrupole_coupling_size_MHz": 266, "highest_NQR_line_MHz": 43.5}, "In3": {"Vzz_1e21_V_per_m2": -11.2, "asymmetry": 0.19, "isotope": "115In", "quadrupole_coupling_size_MHz": 209, "highest_NQR_line_MHz": 34.7}}}, "ground_state": {"method": "r²SCAN", "program": "dft", "energy_above_hull_meV_per_atom": 47, "magnetic_order": "none"}, "notes_on_the_results": {"notes": ["By Löwdin's projections in the DFT code, Ir's d orbitals hold 8.08 electrons, and dxy + dx²−y² − (dxz + dyz)/2 − dz² is −0.08, with z along the axis of Vzz. These counts move charge from anions to cations, so they compare only between sites with like neighbours, and to about 0.03 electron. A positive imbalance makes Vzz more positive, but uneven p orbitals, which aren't counted, often outweigh it.", "The gradient at Ir is less sure than the known error says.", "At Sc1, Sc2, In1, In2 and In3, a coarser mesh of k-points may change the gradient by up to a quarter, or by 0.04 × 10²¹ V/m² where it is small.", "Where the asymmetry is near 1, Vzz's sign and axis say little."]}, "run_times": {"this_property": ["r²SCAN single point with electric field gradients (12 atoms, 768 k-points): 1.8 min on 4 vCPUs (Intel Xeon).", "r²SCAN single point with electric field gradients on a coarser k-mesh as a check (12 atoms, 432 k-points): 29 s on 4 vCPUs (Intel Xeon).", "r²SCAN single point (12 atoms, 432 k-points, spin-polarised): 1.8 min on 16 vCPUs (Intel Xeon).", "Together these used 38 vCPU-minutes."]}}